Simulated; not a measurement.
{"formula": "CaBeF4", "space_group": "I4_1/amd", "property": "orbital make-up of the electronic states", "method": {"name": "r²SCAN, with Löwdin's projections of the states", "program": "our DFT code", "known_error": "In our tests on 61 crystals, our DFT code and VASP agreed within 0.05 eV on a centre and 1 point on a share nine times in ten, but another choice of orbitals often changes a share by 10 to 60% of itself, and typically moves a centre by 0.1 eV, or by 0.3 for an early metal's d and 0.7 for a metal's p."}, "notes": ["Our DFT code projects the states on free atoms' orbitals, made orthogonal by Löwdin's method, and our own script averages over energy, so counts and shares are approximate.", "A shell's centre is the mean energy of the middle 80% of its filled states, over all its element's atoms, and its marks are the means around their 10% and 90% points. Its count includes its share of the bonds, so a formally empty shell has one too.", "What a shell has below the lowest energy that is counted, as in the 2s bands of N, O and F, is left out, so its count can be short.", "Energies are from the valence-band top, and states are counted down to −12 eV. A shell may have gaps between its marks, so its centre is a mean and needn't be a level. Weight in a distant band can pull a mark far out, and the centre too.", "The shares of the highest filled and the lowest empty state are means over any states that are degenerate with them. Those within 0.3 eV can differ, since a flatter band nearby can outweigh that state.", "The empty d shell of Ca is projected on for the shares, and not for the counts.", "The d shell of Ca is wide enough to take in part of the neighbours' states, so its weight in the filled states can be too high.", "The remaining notes are on the crystal's structure and ground state.", "The gap of a halide in r²SCAN is typically 25 to 35% too narrow, by our tests."], "caution": "Some of these results are doubtful; see the notes after them.", "values": {"filled_shells": {"F 2p": {"electrons_per_atom": 5.7, "centre_eV": -1.37, "lower_mark_eV": -3.0, "upper_mark_eV": -0.3}}, "shares_within_0.3_eV_of_the_valence_band_top_percent": {"F 2p": 99, "Ca 3d": 1}, "shares_within_0.3_eV_of_the_conduction_band_bottom_percent": {"F 2p": 1, "Ca 3d": 1, "the rest": 98}, "shares_of_the_highest_filled_state_percent": {"F 2p": 100}, "shares_of_the_lowest_empty_state_percent": {"Ca 3d": 1, "the rest": 99}}, "structure": {"origin_choice": 2, "cell": {"a": 6.908, "c": 6.028}, "sites": [["Ca", "4a", 0, 0.75, 0.125], ["Be", "4b", 0, 0.25, 0.375], ["F", "16h", 0, 0.0739, 0.2143]], "relaxed_in": "r²SCAN", "starting_structure": "a calculated one from the Open Quantum Materials Database"}, "ground_state": {"method": "r²SCAN", "program": "our DFT code", "energy_above_hull_meV_per_atom": 0, "magnetic_order": "none"}, "notes_on_the_results": {"notes": ["The rest of the states lies in shells that aren't named, such as most elements' outer s, or in no orbital, as between the atoms. At the conduction-band bottom it is so large that the named shells are a poor description. Most metals' empty p shells aren't projected on, so their neighbours' counts and shares take in part of that weight."]}, "run_times": {"this_property": ["Our DFT code, r²SCAN single point with density of states, 2 runs (12 atoms, 6×6×6 k-mesh, 12×12×12 k-mesh for the density of states): 9 to 11 s each on 16 vCPUs (Intel Xeon).", "Of these, the runs added for the analysis of the shells (methods run: r²SCAN) used 2.9 vCPU-minutes.", "Of these, the runs added for the analysis of the band edges (methods run: r²SCAN) used 2.4 vCPU-minutes.", "A calculation may also rest on runs that weren't added for it."]}}